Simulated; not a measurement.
{"formula": "Tl2OsBr2Cl4", "space_group": "C2/m", "property": "altermagnetism and spin splitting", "method": {"name": "r²SCAN+rVV10", "program": "dft", "known_error": "Its classing of a given order agreed with a second analysis for all 137 antiferromagnets in our tests, so it is as sure as the calculated order and structure."}, "notes": ["The values leave out spin–orbit coupling.", "The remaining notes are on the crystal's structure and ground state.", "Without a U, the gap in r²SCAN+rVV10 of a compound with moments on an open d shell can be several times too narrow.", "The magnetic orders were compared without spin–orbit coupling, which is strong on Os, and can change which is lowest.", "r²SCAN+rVV10 can choose the wrong magnetic order, or give one to a crystal that really has none."], "values": {"is_altermagnet": false, "largest_spin_moment_within_a_sphere_μB": 1.13}, "structure": {"cell": {"a": 10.057, "b": 10.277, "c": 6.854, "beta": 137.26}, "sites": [["Tl", "4h", 0, 0.2472, 0.5], ["Os", "2a", 0, 0, 0], ["Br", "4g", 0, 0.243, 0], ["Cl", "4i", 0.2227, 0, 0.4919], ["Cl", "4i", 0.2586, 0, 0.0511]], "relaxed_in": "r²SCAN+rVV10", "starting_structure": "a calculated one from the Alexandria database"}, "ground_state": {"method": "r²SCAN+rVV10", "program": "dft", "energy_above_hull_meV_per_atom": 3, "magnetic_order": "antiferromagnetic"}, "notes_on_the_results": {"notes": ["In the calculated order, spins are opposed in all of the Os–Os pairs at 6.85 Å and in all at 6.93 Å. The real crystal's pattern can be another.", "It isn't an altermagnet, since a translation takes one spin's atoms to the other's, which makes the two spins' bands the same at every k-point. None of the orders that were searched is one."]}}